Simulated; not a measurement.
{"formula": "Cs2NaAlP2", "space_group": "Ibam", "property": "band gap", "method": {"name": "HSE06, without phonons or spin–orbit coupling, but for the values that name the coupling", "program": "dft", "known_error": "In our tests on 150 semiconductors to which it gave 1 to 4 eV, HSE06 missed the measured gap by 0.3 eV on average, and was up to about 1 eV too narrow in ionic ones."}, "notes": ["HSE06's band edges were sought on its k-mesh, at points where the ground state's bands lie at or near their edges, and where its own levels pointed to a narrower gap. So a place that symmetry doesn't fix is usually taken from those bands, and is only rough.", "Coordinates of k are in the reciprocal axes of the conventional cell."], "caution": "The crystal's structure or ground state is in some doubt; see the notes after the results.", "structure": {"cell": {"a": 6.693, "b": 16.016, "c": 6.361}, "sites": [["Cs", "8j", 0.2256, 0.1764, 0], ["Na", "4a", 0, 0, 0.25], ["Al", "4b", 0.5, 0, 0.25], ["P", "8j", 0.1969, 0.4188, 0]], "relaxed_in": "r²SCAN+rVV10", "starting_structure": "a calculated one, made by putting other elements into a structure from the Materials Project or the Crystallography Open Database and relaxing it with the learned potential PET-OMat"}, "values": {"band_gap_eV": 2.26, "gap_type": "indirect", "valence_top_at": "near k = (0.4, 0.1, 0)", "conduction_bottom_at": "Γ", "least_direct_gap_eV": 2.51, "least_direct_gap_at": "Γ", "band_gap_with_spin_orbit_eV": 2.26}, "ground_state": {"method": "r²SCAN+rVV10", "program": "dft", "energy_above_hull_meV_per_atom": 0, "band_gap_eV": 1.76, "magnetic_order": "none"}, "notes_on_the_results": {"notes": ["Spin–orbit coupling doesn't change the gap in r²SCAN on this structure, and so is taken not to change HSE06's.", "The remaining notes are on the crystal's structure and ground state.", "The crystal's strongest bonds, judged by their lengths, formed layers before its relaxation, and now form a three-dimensional network."]}, "run_times": {"this_property": ["HSE06 single point with band energies (12 atoms, 32 k-points, bands at 7 k-points): 17 s on 16 vCPUs (Intel Xeon).", "r²SCAN single point, 2 runs (12 atoms): 10 s (32 k-points) and 14 s (120 k-points) on 4 vCPUs (Intel Xeon).", "r²SCAN single point with band energies (12 atoms, 32 k-points, bands at 61 k-points): 4 s on 16 vCPUs (AMD EPYC).", "r²SCAN single point with band energies, 2 runs (12 atoms, 32 k-points): 12 s (bands at 19 k-points) and 13 s (bands at 15 k-points) on 4 vCPUs (Intel Xeon).", "r²SCAN+SOC single point with band energies (12 atoms, 32 k-points, with a search for the band edges over many further k-points): 17 s on 16 vCPUs (Intel Xeon).", "Together these used 13 vCPU-minutes.", "Of these, the runs added for a study of the band edges with spin–orbit coupling (methods run: r²SCAN, r²SCAN+SOC) used 8.9 vCPU-minutes.", "A calculation may also rest on runs that weren't added for it."]}}